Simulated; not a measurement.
{"formula": "Ba2ZnSbS5", "space_group": "Cmc2_1", "property": "Mössbauer parameters", "of": {"nucleus": "121Sb"}, "method": {"name": "r²SCAN+rVV10", "program": "dft", "known_error": "In our tests its isomer shifts missed 16 measured ones by 0.5 mm/s on average, and its quadrupole couplings missed 83 measured ones of various elements, three of them Sb's, by 10% in the median."}, "notes": ["The parameters are for atoms at rest. Velocities are for the γ ray of 37.13 keV. The coupling is eQVzz, for the ground level's tabulated quadrupole moment Q of −543 mb (Stone, IAEA, INDC(NDS)-0833, 2021).", "The isomer shift is against InSb, from the density at the nucleus by a straight line that is fitted to the measured shifts of 16 sites. In our tests that line put InSb itself at +0.47 mm/s, and not at zero. How well it ranks similar crystals hasn't been tested.", "Spin–orbit coupling is left out, which can move the gradients at and beside Sb. In our tests it moved some heavy elements' by next to nothing, and Bi's in Bi₂Se₃ by over half."], "values": {"sites": {"Sb": {"isomer_shift_mm_per_s": -3.74, "quadrupole_coupling_mm_per_s": 4.43, "Vzz_1e21_V_per_m2": -10.1, "asymmetry": 0.16, "Vzz_axis": "towards a neighbouring S"}}}, "structure": {"cell": {"a": 4.092, "b": 18.042, "c": 12.346}, "sites": [["Ba", "4a", 0, 0.1079, 0], ["Ba", "4a", 0, 0.125, 0.3837], ["Zn", "4a", 0, 0.4393, 0.2451], ["Sb", "4a", 0, 0.214, 0.6714], ["S", "4a", 0, 0.0623, 0.6494], ["S", "4a", 0, 0.282, 0.033], ["S", "4a", 0, 0.3047, 0.3118], ["S", "4a", 0, 0.3518, 0.6894], ["S", "4a", 0, 0.5, 0.4053]], "relaxed_in": "r²SCAN+rVV10", "starting_structure": "a calculated one from the Alexandria database"}, "ground_state": {"method": "r²SCAN+rVV10", "program": "dft", "energy_above_hull_meV_per_atom": 85, "magnetic_order": "none"}, "notes_on_the_results": {"notes": ["By Löwdin's projections, Sb's valence shell holds 1.68 s and 2.33 p electrons, of which the p orbital along the axis of Vzz holds 0.80 electrons, and the two across it 0.76 each on average. These counts move charge from anions to cations, so they compare only between sites with like neighbours, and to about 0.03 electron. In our tests an imbalance of under 0.2 electron followed the gradient poorly. In a few test crystals an s electron was worth about −19 mm/s of shift, and a p electron +1."]}, "run_times": {"this_property": ["r²SCAN+rVV10 single point with electric field gradients, 2 runs (18 atoms): 27 s (192 k-points) and 43 s (540 k-points) on 16 vCPUs (AMD EPYC).", "r²SCAN+rVV10 single point (18 atoms, 192 k-points): 39 s on 16 vCPUs (AMD EPYC).", "Together these used 29 vCPU-minutes."]}}